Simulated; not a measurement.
{"formula": "FrLi2I3", "space_group": "P-4m2", "property": "relaxed structure and formation energy", "method": {"name": "r²SCAN+rVV10", "program": "our DFT code", "known_error": "On compounds with a large volume per atom in our tests, it missed measured formation enthalpies by 0.06 eV per atom and volumes by 1.7% on average."}, "notes": ["A learned potential took the relaxation's first steps, and DFT finished it. No distortion of lower symmetry was looked for, except any that an order of spins or orbitals brings, so the crystal may be unstable against one.", "The values with spin–orbit coupling rest on a further run, with no atom moved. All the others leave it out. In our tests on six compounds, our DFT code and VASP differed by 0.01 eV per atom on average in the coupling's effect on the formation energy.", "The hull is built from a list of measured and predicted phases of these elements, in the same method. Most of those were relaxed by a learned potential and then loosely by DFT, which in a few left the potential's cell as it was.", "A label such as I1 counts that element's sites, in the structure's order.", "The formation energy is relative to bcc Fr (a calculated form, as the solid has never been made), bcc Li and solid I₂.", "Nearly all the compounds of Fr from which the hull is built are copies of like elements' compounds, so a missing competing phase is likelier than usual.", "Francium has no stable isotope, so this crystal is radioactive.", "The gap of a halide in r²SCAN+rVV10 is typically 25 to 35% too narrow, by our tests.", "With spin–orbit coupling a gap in r²SCAN+rVV10 is usually too narrow, so it needn't be nearer the real one than the gap without."], "structure": {"cell": {"a": 4.573, "c": 10.793}, "sites": [["Fr", "1a", 0, 0, 0], ["Li", "2g", 0, 0.5, 0.3586], ["I", "1d", 0, 0, 0.5], ["I", "2f", 0.5, 0.5, 0.2106]], "relaxed_in": "r²SCAN+rVV10", "before_relaxation": {"source": "a guess, made by putting other elements into another crystal's structure, with its cell estimated from like compounds, by learned potentials and a fit to DFT's volumes", "space_group": "P-4m2", "cell": {"a": 4.604, "c": 10.905}, "sites": [["Fr", "1a", 0, 0, 0], ["Li", "2g", 0, 0.5, 0.3552], ["I", "1d", 0, 0, 0.5], ["I", "2f", 0.5, 0.5, 0.2068]]}}, "values": {"formation_energy_eV_per_atom": -1.484, "energy_above_hull_meV_per_atom": 9, "band_gap_eV": 4.48, "gap_is_direct": true, "least_direct_gap_eV": 4.48, "density_g_per_cm3": 4.54, "volume_Å3_per_atom": 37.62, "magnetic_order": "none", "formation_energy_with_spin_orbit_eV_per_atom": -1.47, "band_gap_with_spin_orbit_eV": 4.18, "least_direct_gap_with_spin_orbit_eV": 4.18, "dimensions_of_bonding": 3, "is_polar": false, "nearest_neighbours_Å": {"Li–I": 2.75, "Fr–I": 3.95}, "neighbours": {"Fr": "8 I at 3.95 Å [FrI₈ cube]", "Li": "4 I (2 at 2.75 and 2 at 2.79 Å) [LiI₄ tetrahedron]", "I1": "4 Li at 2.75 Å", "I2": "2 Li at 2.79 Å (110° apart) and 4 Fr at 3.95 Å"}, "lowest_mixture_of_other_formulas": [{"formula": "Fr3Li2I5", "space_group": "Imm2", "share_of_atoms": 0.556, "formation_energy_eV_per_atom": -1.592, "structure_is_by_analogy": true}, {"formula": "LiI", "space_group": "Fm-3m", "share_of_atoms": 0.444, "formation_energy_eV_per_atom": -1.365, "structure_is_from": "the Materials Project"}], "energy_above_that_mixture_meV_per_atom": 8}, "notes_on_the_results": {"notes": ["Through its 4 I, Li shares corners with 8 Li (Li–I–Li 108 to 113°). That count leaves out Fr.", "The crystal lies 9 meV per atom above another structure of this formula, one built by analogy with a form of CsLi₂I₃, in space group Cmcm. That structure has a formation energy of −1.493 eV per atom and 38.3 Å³ per atom, and is listed with 12 atoms in its primitive cell. On its own mesh of k-points, that structure's gap is 4.4 eV in r²SCAN+rVV10.", "The relaxed crystal is itself among the listed phases, one built by analogy with a form of CsLi₂I₃.", "No moments survive from a start with parallel spins.", "The band gap is direct, at Γ."]}, "run_times": {"relaxation_and_ground_state": ["The learned potential PET-MAD, first guess at the structure, which DFT may not use (6 atoms): 8 s on 4 vCPUs (AMD EPYC).", "Our DFT code, r²SCAN+rVV10 single point, 2 runs (6 atoms): 19 s (32 k-points) and 38 s (36 k-points, spin-polarised) on 4 vCPUs (Intel Xeon).", "Our DFT code, r²SCAN+rVV10 relaxation (6 atoms, 36 k-points, 9 steps): 2.5 min on 4 vCPUs (Intel Xeon).", "Our DFT code, r²SCAN+rVV10 relaxation (6 atoms, 192 k-points, 2 steps): 10 s on 16 vCPUs (AMD EPYC).", "Our DFT code, r²SCAN+rVV10 single point with band energies, 2 runs (6 atoms, 75 k-points): 22 s (bands at 15 k-points) and 37 s (bands at 40 k-points) on 4 vCPUs (Intel Xeon).", "Our DFT code, r²SCAN+rVV10+SOC single point with band energies (6 atoms, 32 k-points, bands at 9 k-points): 1.8 min on 4 vCPUs (Intel Xeon).", "Our DFT code, r²SCAN+rVV10+SOC single point with band energies (6 atoms, 32 k-points, with a search for the band edges over many further k-points): 50 s on 16 vCPUs (AMD EPYC).", "Together these used 42 vCPU-minutes."]}}